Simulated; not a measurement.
{"formula": "TiNiZn", "space_group": "Cmcm", "property": "relaxed structure and formation energy", "method": {"name": "r²SCAN", "program": "dft", "known_error": "On alloys and other crystals with few anions or none in our tests, it missed measured formation enthalpies by 0.05 eV per atom and volumes by 1.5% on average. Its competing phases and elements may have used one too. Put on one zero, their energies agreed within 0.13 meV per atom in nine of ten, but about one magnetic run in fifty ended in another state."}, "notes": ["A learned potential took the relaxation's first steps, and DFT finished it. No distortion of lower symmetry was looked for, except any that an order of spins or orbitals brings, so the crystal may be unstable against one.", "The hull is built from a list of measured and predicted phases of these elements, in the same method. Most of those were relaxed by a learned potential and then loosely by DFT, which in a few left the potential's cell as it was.", "In our tests the cohesive energies of 22 transition metals missed by 0.4 eV per atom on average, and a compound carries its elements' errors in proportion.", "The states at the Fermi level are averaged over about 0.1 eV.", "The formation energy is relative to ω-Ti (lower in r²SCAN than its usual form), ferromagnetic fcc Ni and hcp Zn.", "Our list of phases has no other structure of this formula, so none was compared."], "structure": {"cell": {"a": 4.077, "b": 7.911, "c": 4.974}, "sites": [["Ti", "4c", 0, 0.3074, 0.25], ["Ni", "4c", 0, 0.6209, 0.25], ["Zn", "4a", 0, 0, 0]], "relaxed_in": "r²SCAN", "before_relaxation": {"source": "a calculated one from the Alexandria database", "space_group": "Cmcm", "cell": {"a": 4.123, "b": 7.916, "c": 5.062}, "sites": [["Ti", "4c", 0, 0.3095, 0.25], ["Ni", "4c", 0, 0.6265, 0.25], ["Zn", "4a", 0, 0, 0]]}}, "values": {"formation_energy_eV_per_atom": -0.384, "energy_above_hull_meV_per_atom": 0, "cohesive_energy_eV_per_atom": 3.99, "band_gap_eV": 0.0, "states_at_fermi_level_per_eV_per_atom": 0.48, "unenhanced_sommerfeld_coefficient_mJ_per_K2_per_mol_of_atoms": 1.14, "density_g_per_cm3": 7.12, "volume_Å3_per_atom": 13.37, "magnetic_order": "none", "dimensions_of_bonding": 3, "is_polar": false, "nearest_neighbours_Å": {"Ti–Ni": 2.48, "Zn–Zn": 2.49}, "neighbours": {"Ti": "5 Ni (1 at 2.48, 2 at 2.52 and 2 at 2.55 Å), 6 Zn (2 at 2.73 and 4 at 2.83 Å) and 4 Ti at 3.34 Å", "Ni": "5 Ti (1 at 2.48, 2 at 2.52 and 2 at 2.55 Å) and 4 Zn at 2.57 Å", "Zn": "2 Zn at 2.49 Å, 4 Ni at 2.57 Å and 6 Ti (2 at 2.73 and 4 at 2.83 Å)"}, "shortest_distances_of_other_pairs_Å": {"Ni–Ni": 3.14}, "lowest_mixture_of_other_formulas": [{"formula": "Ti2Ni2Zn", "space_group": "P4/mbm", "share_of_atoms": 0.417, "formation_energy_eV_per_atom": -0.385, "structure_is_from": "Alexandria"}, {"formula": "TiNi2Zn", "space_group": "Fm-3m", "share_of_atoms": 0.333, "formation_energy_eV_per_atom": -0.41, "structure_is_from": "the Materials Project"}, {"formula": "TiZn2", "space_group": "P6_3/mmc", "share_of_atoms": 0.25, "formation_energy_eV_per_atom": -0.29, "structure_is_from": "the Materials Project"}], "energy_above_that_mixture_meV_per_atom": -14}, "notes_on_the_results": {"notes": ["The relaxed crystal is itself among the listed phases, one from Alexandria.", "No lower state came from starting with parallel or opposed spins."]}, "run_times": {"relaxation_and_ground_state": ["The learned potential PET-OMat, first guess at the structure, which DFT may not use (6 atoms): 8 s on 4 vCPUs (Intel Xeon).", "r²SCAN single point, 9 runs: from 10 s (6 atoms, 144 k-points, spin-polarised) to 25 s (12 atoms, 240 k-points, spin-polarised, light settings) on 4 vCPUs (AMD EPYC), summing to 2.4 min.", "r²SCAN single point, 2 runs (12 atoms, 240 k-points, spin-polarised, light settings): 12 s each on 16 vCPUs (AMD EPYC).", "r²SCAN relaxation (6 atoms, 480 k-points, 7 steps): 24 s on 4 vCPUs (AMD EPYC).", "r²SCAN single point with band energies (6 atoms, 576 k-points, bands at 524 k-points): 12 s on 16 vCPUs (AMD EPYC).", "Together these used 21 vCPU-minutes."]}}